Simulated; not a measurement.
{"formula": "Hf4CuP", "space_group": "P4/mcc", "property": "vacancy", "of": {"defect": "Hf vacancy", "charge": 0}, "method": {"name": "r²SCAN supercell, relaxed in a fixed cell", "program": "dft", "known_error": "In 25 pure metals the vacancy's energy was 0.3 eV from the measured one on average and up to 1.1 eV off; no alloy or metallic compound was checked, and of magnetic compounds only two oxides, whose O vacancies were 0.3 and 0.9 eV too high."}, "notes": ["It is in a supercell of 48 atoms that repeats every 10.4 Å.", "In the compound the chemical potential of Hf is at most its element's, and wherever it is lower, the vacancy costs less by as much.", "The values leave out spin–orbit coupling."], "values": {"formation_energy_with_its_atom_put_in_its_element_eV": 3.33, "the_same_with_no_atom_moved_eV": 3.58, "element_as": "hcp Hf (space group P6_3/mmc)", "change_of_net_moment_muB": 0.0}, "structure": {"cell": {"a": 6.44, "c": 5.225}, "sites": [["Hf", "8m", 0.159, 0.345, 0], ["Cu", "2a", 0, 0, 0.25], ["P", "2c", 0.5, 0.5, 0.25]], "relaxed_in": "r²SCAN", "starting_structure": "a calculated one from the Materials Project"}, "ground_state": {"method": "r²SCAN", "program": "dft", "energy_above_hull_meV_per_atom": 60, "magnetic_order": "none"}, "notes_on_the_results": {"notes": ["Relaxing moves the nearest atoms: 2 P by 0.01 Å outwards; 2 Cu by 0.11 Å inwards; 5 Hf by between 0.20 Å inwards and 0.03 Å outwards.", "A learned potential (PET-OMat) gave DFT its first guess, and found no other low minimum by pushing the atoms around this vacancy."]}, "run_times": {"this_property": ["The learned potential PET-OMat, relaxations of a supercell with a vacancy (47 atoms, 1 defect position): 21 s on 16 vCPUs (AMD EPYC).", "r²SCAN relaxation in a fixed cell, 2 runs (3×3×3 k-mesh): 85 s (47 atoms, 5 steps) and 92 s (48 atoms, 4 steps) on 16 vCPUs (AMD EPYC).", "r²SCAN single point, 5 runs: from 15 s (12 atoms, 768 k-points) to 4.1 min (47 atoms, 192 k-points) on 16 vCPUs, summing to 11 min.", "r²SCAN single point (12 atoms, 108 k-points): 11 s on 4 vCPUs (AMD EPYC).", "Together these used 3.8 vCPU-hours.", "Its runs, timed or not, include those on the perfect crystal, but not any shared ones behind its element's energy."]}}